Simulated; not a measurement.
{"formula": "NaMn2GaSe4", "space_group": "Pmn2_1", "property": "altermagnetism and spin splitting", "method": {"name": "r²SCAN+rVV10", "program": "dft", "known_error": "Its classing of a given order agreed with a second analysis for all 137 antiferromagnets in our tests, and r²SCAN overstated the largest splitting by 40% in the one metal that we set against photoemission (Yang et al., arXiv:2405.12575)."}, "notes": ["The remaining notes are on the crystal's structure and ground state.", "Without a U, the gap in r²SCAN+rVV10 of a compound with moments on an open d shell can be several times too narrow.", "r²SCAN+rVV10 can choose the wrong magnetic order, or give one to a crystal that really has none."], "values": {"is_altermagnet": true, "largest_spin_moment_within_a_sphere_μB": 4.25, "wave_type": "d", "mean_splitting_in_the_top_1_eV_of_filled_states_eV": 0.022, "mean_splitting_in_the_bottom_1_eV_of_empty_states_eV": 0.016, "largest_splitting_in_those_filled_states_eV": 0.15, "is_clearly_below_other_sorts_of_order": true, "best_other_order_less_best_altermagnet_meV_per_magnetic_atom": 1.3}, "structure": {"cell": {"a": 8.693, "b": 7.011, "c": 6.733}, "sites": [["Na", "2a", 0, 0.1631, 0], ["Mn", "4b", 0.2466, 0.329, 0.4926], ["Ga", "2a", 0, 0.8178, 0.4896], ["Se", "2a", 0, 0.1516, 0.5781], ["Se", "2a", 0, 0.7827, 0.1335], ["Se", "4b", 0.2251, 0.6659, 0.6199]], "relaxed_in": "r²SCAN+rVV10", "starting_structure": "a calculated one from the Alexandria database"}, "ground_state": {"method": "r²SCAN+rVV10", "program": "dft", "energy_above_hull_meV_per_atom": 34, "magnetic_order": "antiferromagnetic"}, "notes_on_the_results": {"notes": ["In the calculated order, spins are opposed in all of the Mn–Mn pairs at 4.13 Å and in all at 4.29 Å. The real crystal's pattern can be another.", "It is an altermagnet, of d-wave type. No translation or inversion takes one spin's atoms to the other's, but a twofold screw rotation does. So the two spins' bands are split, with a sign that changes across two surfaces through Γ. Of the orders that were searched, the best that isn't an altermagnet lies 1.3 meV per Mn higher. That compares the best order of each sort on the structure and k-points of the search's rougher runs, and so leaves out what each gains by relaxing. An order that alternates from cell to cell is no altermagnet. For each of the 7 distinct ways to double the cell, the one that is most like this order was also run, with no atom moved from this order's own relaxed structure. The lowest of those, which alternates across the (010) planes, lies 1.5 meV per Mn higher. The energy that is given for the best other order counts the lowest of the doubled cells too.", "The splittings leave out spin–orbit coupling, and are between each band and the same band of the other spin at its k-point. A mean splitting is over a mesh of 251 k-points that is skewed to keep off the planes where symmetry allows no splitting. The largest splitting found in the top 1 eV of the filled states is 0.15 eV, between −0.92 and −0.77 eV from the valence top, at a point near k = (0.24, 0.22, 0.27). Bands are paired in order of energy, which understates a splitting where they cross. Here k is in the reciprocal axes of the conventional cell."]}, "run_times": {"this_property": ["r²SCAN+rVV10 single point with band energies (16 atoms, 96 k-points, bands at 125 k-points, spin-polarised): 45 s on 16 vCPUs (AMD EPYC).", "r²SCAN+rVV10 single point, 8 runs (spin-polarised): from 12 s (16 atoms, 64 k-points) to 75 s (32 atoms, 32 k-points) on 16 vCPUs, summing to 3.9 min.", "Together these used 74 vCPU-minutes."]}}